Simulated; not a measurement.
{"formula": "YFe3(BO3)4", "space_group": "P3_121", "property": "Bader charges", "method": {"name": "r²SCAN+U (U = 2.5 eV on Fe), with Bader's analysis of the density", "program": "our DFT code", "known_error": "In our tests on over 100 crystals, our DFT code's and VASP's mean charges of an element differed by 0.01 e in the median, and by about 0.3 e at most, in perchlorates, where our DFT code's match a calculation with all the electrons."}, "notes": ["A Bader charge is not an oxidation state: in a salt it's usually smaller, and in an alloy it also counts how the atoms share the space.", "Our own script averages the atoms' charges, and gives any maximum of the density on a bond between two like atoms of a non-metal or metalloid to those atoms.", "The remaining notes are on the crystal's structure and ground state.", "In our tests on oxides, the gap in r²SCAN with a U missed measured ones by 0.5 eV on average, and was about as often too wide as too narrow.", "r²SCAN+U can choose the wrong magnetic order, or give one to a crystal that really has none."], "values": {"mean_charges_e": {"Y": 2.33, "Fe": 2.02, "B": 2.42, "O": -1.51}, "mean_basin_volumes_Å3": {"Y": 12.6, "Fe": 7.6, "B": 1.5, "O": 13.1}}, "structure": {"cell": {"a": 9.53, "c": 7.573}, "sites": [["Y", "3a", 0.3358, 0, "1/3"], ["Fe", "3a", 0.8834, 0, "1/3"], ["Fe", "6c", 0.2105, 0.6631, 0.9868], ["B", "3b", 0.3317, 0, "5/6"], ["B", "3b", 0.7787, 0, "5/6"], ["B", "6c", 0.1274, 0.6778, 0.4827], ["O", "3b", 0.1877, 0, "5/6"], ["O", "3b", 0.9224, 0, "5/6"], ["O", "6c", 0.0051, 0.5311, 0.853], ["O", "6c", 0.1232, 0.8177, 0.5108], ["O", "6c", 0.1452, 0.4747, 0.1561], ["O", "6c", 0.1473, 0.7856, 0.147], ["O", "6c", 0.2797, 0.6991, 0.4541]], "relaxed_in": "r²SCAN+U (U = 2.5 eV on Fe)", "starting_structure": "a calculated one from the Alexandria database"}, "ground_state": {"method": "r²SCAN+U", "program": "our DFT code", "energy_above_hull_meV_per_atom": 15, "magnetic_order": "antiferromagnetic"}, "run_times": {"this_property": ["Our DFT code, r²SCAN+U single point with Bader charges (120 atoms, 36 k-points, spin-polarised): 4.1 min on 16 vCPUs (AMD EPYC)."]}}